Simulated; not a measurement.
{"formula": "AuO", "space_group": "C2/m", "property": "relaxed structure and formation energy", "method": {"name": "r²SCAN+rVV10", "program": "our DFT code", "known_error": "On layered crystals in our tests, it missed measured formation enthalpies by 0.08 eV per atom and volumes by 1.9% on average. Its competing phases and elements may have used any of our builds. Put on one zero, their energies agreed within 0.13 meV per atom in nine of ten, but about one magnetic run in fifty ended in another state."}, "notes": ["The values with spin–orbit coupling rest on a further run, with no atom moved. All the others leave it out. In our tests on six compounds, our DFT code and VASP differed by 0.01 eV per atom on average in the coupling's effect on the formation energy.", "The hull is built from a list of measured and predicted phases of these elements, in the same method. Most of those were relaxed by a learned potential and then loosely by DFT, which in a few left the potential's cell as it was.", "In our tests the cohesive energies of 22 transition metals missed by 0.4 eV per atom on average, and a compound carries its elements' errors in proportion.", "A label such as Au1 counts that element's sites, in the structure's order.", "The formation energy is relative to fcc Au and O₂ molecules."], "caution": "Some of these results are doubtful; see the notes after them.", "structure": {"cell": {"a": 6.321, "b": 3.06, "c": 6.227, "beta": 98.06}, "sites": [["Au", "2a", 0, 0, 0], ["Au", "2d", 0, 0.5, 0.5], ["O", "4i", 0.0925, 0, 0.7029]], "relaxed_in": "r²SCAN+rVV10", "before_relaxation": {"source": "a calculated one, made by putting other elements into a structure from the Materials Project or the Crystallography Open Database and relaxing it with the learned potential PET-OMat", "space_group": "C2/m", "cell": {"a": 7.89, "b": 3.095, "c": 6.018, "beta": 104.61}, "sites": [["Au", "2a", 0, 0, 0], ["Au", "2d", 0, 0.5, 0.5], ["O", "4i", 0.096, 0, 0.718]]}}, "values": {"formation_energy_eV_per_atom": -0.081, "energy_above_hull_meV_per_atom": 63, "cohesive_energy_eV_per_atom": 3.41, "band_gap_eV": 0.15, "gap_is_direct": false, "least_direct_gap_eV": 0.66, "density_g_per_cm3": 11.86, "volume_Å3_per_atom": 14.91, "magnetic_order": "none", "formation_energy_with_spin_orbit_eV_per_atom": -0.094, "band_gap_with_spin_orbit_eV": 0.18, "least_direct_gap_with_spin_orbit_eV": 0.68, "dimensions_of_bonding": 2, "is_polar": false, "nearest_neighbours_Å": {"Au–O": 2.02}, "neighbours": {"Au1": "2 O at 2.02 Å (180° apart)", "Au2": "4 O at 2.02 Å [AuO₄ square, angles 81 to 99°]", "O": "3 Au at 2.02 Å"}, "shortest_distances_of_other_pairs_Å": {"Au–Au": 3.06}, "lowest_mixture_of_other_formulas": [{"formula": "Au2O3", "space_group": "Fdd2", "share_of_atoms": 0.833, "formation_energy_eV_per_atom": -0.173, "structure_is_from": "the Materials Project"}, {"formula": "Au", "share_of_atoms": 0.167}], "energy_above_that_mixture_meV_per_atom": 63}, "notes_on_the_results": {"notes": ["DFT reaches this structure both by itself and after a learned potential has taken the relaxation's first steps. No distortion of lower symmetry was looked for, except any that an order of spins or orbitals brings, so the crystal may be unstable against one.", "With a gap as narrow as this crystal's, r²SCAN+rVV10 can put the wrong valley lowest, as it does in Ge.", "The crystal's relaxation moved far from the starting structure.", "Through its 2 O, Au1 shares corners with 4 Au (Au–O–Au 119°). Through its 4 O, Au2 shares edges with 2 Au, and corners with 4 Au (Au–O–Au 119°).", "The strongest bonds, judged by their lengths, form layers, and the shortest contact between those is Au–O at 3.02 Å.", "Another structure of this formula, one built by analogy with a form of AgO, in space group P2_1/c, lies 40 meV per atom below the crystal. That structure has a formation energy of −0.121 eV per atom and 14.4 Å³ per atom, and is listed with 8 atoms in its primitive cell. On its own mesh of k-points, that structure's gap is 0.3 eV in r²SCAN+rVV10 (a full calculation, which looks between those k-points, may find it up to 1 eV narrower, or closed).", "No moments survive from a start with parallel spins.", "The band gap is indirect, from the zone-boundary point k = (0.5, 0.5, −0.5) to a point near k = (0, 0.33, 0.5). The least direct gap lies at a point near k = (0, 0.44, 0.5). Here k is in the reciprocal axes of the conventional cell.", "In r²SCAN+rVV10, a gap as narrow as this crystal's is often half the real one, or less."]}, "run_times": {"relaxation_and_ground_state": ["Our DFT code, r²SCAN+rVV10 single point, 7 runs (4 atoms): from 6 s (120 k-points, spin-polarised) to 9 s (768 k-points) on 4 vCPUs, summing to 48 s.", "Our DFT code, r²SCAN+rVV10 relaxation, 5 runs (4 atoms): from 7 s (300 k-points, 3 steps) to 36 s (648 k-points, 6 steps) on 4 vCPUs, summing to 93 s.", "Our DFT code, r²SCAN+rVV10 single point with band energies, 3 runs (4 atoms, 384 k-points): from 5 s (bands at 15 k-points) to 14 s (bands at 541 k-points) on 4 vCPUs (Intel Xeon 6975P-C), summing to 25 s.", "Our DFT code, r²SCAN+rVV10+SOC single point with band energies (4 atoms, 180 k-points, bands at 14 k-points): 4 s on 16 vCPUs (AMD EPYC).", "Together these used 12 vCPU-minutes."]}}